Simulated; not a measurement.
{"formula": "Ca2Ni3CuSi4", "space_group": "P-4m2", "property": "Bader charges", "method": {"name": "r²SCAN, with Bader's analysis of the density", "program": "our DFT code", "known_error": "In our tests on over 100 crystals, our DFT code's and VASP's mean charges of an element differed by 0.01 e in the median, and by about 0.3 e at most, in perchlorates, where our DFT code's match a calculation with all the electrons."}, "notes": ["Sites are numbered by element in the order of the structure's list, and are given only where an element's atoms differ by 0.05 e or more.", "A Bader charge is not an oxidation state: in a salt it's usually smaller, and in an alloy it also counts how the atoms share the space.", "Our own script averages the atoms' charges, and gives any maximum of the density on a bond between two like atoms of a non-metal or metalloid to those atoms.", "Electrons between the atoms, as in an electride, count as an atom's unless the density has a maximum there."], "structure": {"cell": {"a": 3.973, "c": 9.596}, "sites": [["Ca", "2g", 0, 0.5, 0.2514], ["Ni", "1a", 0, 0, 0], ["Ni", "2g", 0, 0.5, 0.6248], ["Cu", "1b", 0.5, 0.5, 0], ["Si", "1c", 0.5, 0.5, 0.5], ["Si", "1d", 0, 0, 0.5], ["Si", "2g", 0, 0.5, 0.869]], "relaxed_in": "r²SCAN", "starting_structure": "a calculated one from the Alexandria database"}, "values": {"mean_charges_e": {"Ca": 1.37, "Ni": -0.75, "Cu": -0.35, "Si": -0.03}, "charges_of_unlike_sites_e": {"Ni1": -0.49, "Ni2": -0.89, "Si1": 0.15, "Si2": 0.14, "Si3": -0.21}, "mean_basin_volumes_Å3": {"Ca": 12.4, "Ni": 15.6, "Cu": 14.5, "Si": 16.4}}, "ground_state": {"method": "r²SCAN", "program": "our DFT code", "energy_above_hull_meV_per_atom": 29, "magnetic_order": "none"}, "run_times": {"this_property": ["Our DFT code, r²SCAN single point with Bader charges (10 atoms, 588 k-points): 48 s on 4 vCPUs (AMD EPYC)."]}}